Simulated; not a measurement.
{"formula": "SrCaGa4O8", "space_group": "Imm2", "property": "infrared spectrum", "method": {"name": "r²SCAN, from the harmonic vibrations at Γ and the Born charges", "program": "dft", "known_error": "In our tests of r²SCAN on 200 measured infrared and Raman lines of 41 crystals, half of the frequencies were within 1.6% and nine in ten within 7%, soft ones worst, but no intensity was compared with a measurement."}, "notes": ["By symmetry, the optical modes are 8A2, seen in Raman spectra alone; and 11A1 + 10B1 + 10B2, seen in both Raman and infrared spectra.", "Only a few kinds of bond are examined in naming a mode's motion, so it may also stretch others.", "The lines are at their harmonic, transverse frequencies. Stability away from Γ wasn't calculated. Intensities are areas, averaged over directions and for a mole of the formula as it's written. A relative one has the largest as 100, and is null where symmetry forbids the line. Brackets give the direction of the field that is absorbed. Only the main shares of the kinetic energy are given.", "The remaining notes are on the crystal's structure and ground state.", "The gap in r²SCAN is typically 20 to 30% too narrow, by our tests."], "caution": "Some of these results are doubtful; see the notes after them.", "structure": {"cell": {"a": 8.07, "b": 9.107, "c": 5.145}, "sites": [["Sr", "2a", 0, 0, 0], ["Ca", "2b", 0, 0.5, 0.4374], ["Ga", "8e", 0.2124, 0.333, 0.9683], ["O", "4c", 0.1871, 0, 0.5943], ["O", "4d", 0, 0.3252, 0.0955], ["O", "8e", 0.2104, 0.3398, 0.6103]], "relaxed_in": "r²SCAN", "starting_structure": "a calculated one, made by putting other elements into a structure from the Materials Project or the Crystallography Open Database and relaxing it with the learned potential PET-OMat"}, "values": {"infrared_active_lines": 31, "strongest_line_cm-1": 648, "its_intensity_km_per_mol": 867, "total_intensity_km_per_mol": 7654, "highest_polar_longitudinal_frequency_cm-1": 825, "lines": [{"frequency_cm-1": 65, "symmetry": "B2 (∥ b)", "relative_intensity": 15, "raman_active": true, "kinetic_energy": "Sr 63%, O 22%"}, {"frequency_cm-1": 96, "symmetry": "B1 (∥ a)", "relative_intensity": 23, "raman_active": true, "kinetic_energy": "Sr 74%"}, {"frequency_cm-1": 104, "symmetry": "A1 (∥ c)", "relative_intensity": 10, "raman_active": true, "kinetic_energy": "Sr 82%"}, {"frequency_cm-1": 128, "symmetry": "A2", "relative_intensity": null, "raman_active": true, "kinetic_energy": "Ga 84%, O 16%"}, {"frequency_cm-1": 128, "symmetry": "B1 (∥ a)", "relative_intensity": 7, "raman_active": true, "kinetic_energy": "O 55%, Ca 33%"}, {"frequency_cm-1": 135, "symmetry": "A1 (∥ c)", "relative_intensity": 10, "raman_active": true, "kinetic_energy": "O 66%, Ga 19%"}, {"frequency_cm-1": 139, "symmetry": "A2", "relative_intensity": null, "raman_active": true, "kinetic_energy": "Ga 87%"}, {"frequency_cm-1": 148, "symmetry": "B2 (∥ b)", "relative_intensity": 10, "raman_active": true, "kinetic_energy": "O 48%, Ga 31%"}, {"frequency_cm-1": 161, "symmetry": "B2 (∥ b)", "relative_intensity": 15, "raman_active": true, "kinetic_energy": "O 71%, Ga 23%"}, {"frequency_cm-1": 177, "symmetry": "A2", "relative_intensity": null, "raman_active": true, "kinetic_energy": "Ga 73%, O 27%"}, {"frequency_cm-1": 192, "symmetry": "B1 (∥ a)", "relative_intensity": 15, "raman_active": true, "kinetic_energy": "Ga 49%, O 39%"}, {"frequency_cm-1": 210, "symmetry": "A1 (∥ c)", "relative_intensity": 7, "raman_active": true, "kinetic_energy": "O 36%, Ca 33%, Ga 31%"}, {"frequency_cm-1": 224, "symmetry": "B2 (∥ b)", "relative_intensity": 2, "raman_active": true, "kinetic_energy": "Ca 44%, Ga 38%, O 18%"}, {"frequency_cm-1": 225, "symmetry": "A2", "relative_intensity": null, "raman_active": true, "kinetic_energy": "O 85%, Ga 15%"}, {"frequency_cm-1": 240, "symmetry": "A1 (∥ c)", "relative_intensity": 17, "raman_active": true, "kinetic_energy": "O 58%, Ga 42%"}, {"frequency_cm-1": 241, "symmetry": "B1 (∥ a)", "relative_intensity": 8, "raman_active": true, "kinetic_energy": "O 39%, Ga 35%, Ca 26%"}, {"frequency_cm-1": 263, "symmetry": "B2 (∥ b)", "relative_intensity": 1, "raman_active": true, "kinetic_energy": "Ga 57%, Ca 26%, O 18%"}, {"frequency_cm-1": 267, "symmetry": "B1 (∥ a)", "relative_intensity": 4, "raman_active": true, "kinetic_energy": "Ga 61%, O 31%"}, {"frequency_cm-1": 270, "symmetry": "A1 (∥ c)", "relative_intensity": 7, "raman_active": true, "kinetic_energy": "Ca 37%, O 33%, Ga 30%"}, {"frequency_cm-1": 294, "symmetry": "A1 (∥ c)", "relative_intensity": 2, "raman_active": true, "kinetic_energy": "O 52%, Ga 41%"}, {"frequency_cm-1": 319, "symmetry": "B1 (∥ a)", "relative_intensity": 60, "raman_active": true, "kinetic_energy": "O 53%, Ga 30%"}, {"frequency_cm-1": 341, "symmetry": "A1 (∥ c)", "relative_intensity": 0, "raman_active": true, "kinetic_energy": "O 82%, Ga 17%"}, {"frequency_cm-1": 350, "symmetry": "B2 (∥ b)", "relative_intensity": 70, "raman_active": true, "kinetic_energy": "O 75%, Ga 16%"}, {"frequency_cm-1": 421, "symmetry": "A1 (∥ c)", "relative_intensity": 79, "raman_active": true, "kinetic_energy": "O 75%, Ga 25%"}, {"frequency_cm-1": 427, "symmetry": "B2 (∥ b)", "relative_intensity": 0, "raman_active": true, "kinetic_energy": "O 59%, Ga 41%"}, {"frequency_cm-1": 498, "symmetry": "A2", "relative_intensity": null, "raman_active": true, "kinetic_energy": "O 89%", "motion": "stretches Ga–O"}, {"frequency_cm-1": 524, "symmetry": "B1 (∥ a)", "relative_intensity": 51, "raman_active": true, "kinetic_energy": "O 79%, Ga 21%", "motion": "stretches Ga–O"}, {"frequency_cm-1": 539, "symmetry": "A1 (∥ c)", "relative_intensity": 29, "raman_active": true, "kinetic_energy": "O 95%", "motion": "stretches Ga–O"}, {"frequency_cm-1": 551, "symmetry": "B2 (∥ b)", "relative_intensity": 89, "raman_active": true, "kinetic_energy": "O 80%, Ga 20%", "motion": "stretches Ga–O"}, {"frequency_cm-1": 555, "symmetry": "A1 (∥ c)", "relative_intensity": 74, "raman_active": true, "kinetic_energy": "O 81%, Ga 19%", "motion": "stretches Ga–O"}, {"frequency_cm-1": 572, "symmetry": "B1 (∥ a)", "relative_intensity": 17, "raman_active": true, "kinetic_energy": "O 80%, Ga 20%", "motion": "stretches Ga–O"}, {"frequency_cm-1": 644, "symmetry": "A2", "relative_intensity": null, "raman_active": true, "kinetic_energy": "O 88%", "motion": "stretches Ga–O"}, {"frequency_cm-1": 648, "symmetry": "B2 (∥ b)", "relative_intensity": 100, "raman_active": true, "kinetic_energy": "O 89%", "motion": "stretches Ga–O"}, {"frequency_cm-1": 659, "symmetry": "A2", "relative_intensity": null, "raman_active": true, "kinetic_energy": "O 87%", "motion": "stretches Ga–O"}, {"frequency_cm-1": 669, "symmetry": "B1 (∥ a)", "relative_intensity": 49, "raman_active": true, "kinetic_energy": "O 93%", "motion": "stretches Ga–O"}, {"frequency_cm-1": 675, "symmetry": "A1 (∥ c)", "relative_intensity": 64, "raman_active": true, "kinetic_energy": "O 90%", "motion": "stretches Ga–O"}, {"frequency_cm-1": 697, "symmetry": "B2 (∥ b)", "relative_intensity": 0, "raman_active": true, "kinetic_energy": "O 97%", "motion": "stretches Ga–O"}, {"frequency_cm-1": 787, "symmetry": "B1 (∥ a)", "relative_intensity": 48, "raman_active": true, "kinetic_energy": "O 95%", "motion": "stretches Ga–O"}, {"frequency_cm-1": 794, "symmetry": "A2", "relative_intensity": null, "raman_active": true, "kinetic_energy": "O 94%", "motion": "stretches Ga–O"}]}, "ground_state": {"method": "r²SCAN", "program": "dft", "energy_above_hull_meV_per_atom": 12, "magnetic_order": "none"}, "notes_on_the_results": {"notes": ["The second strongest line, at 551 cm⁻¹, is 89% as strong as the strongest, so a small error could make them change places.", "The Born charges, as means over directions and each element's atoms, are 2.54 for Sr, 2.43 for Ca, 2.65 for Ga and −1.95 for O. A line's dipole needn't follow from the mean Born charges, since their principal values run from −2.62 to −1.42 for O."]}, "run_times": {"this_property": ["r²SCAN DFPT Γ-point phonons, permittivity and Born charges with their ground state (14 atoms, 45 k-points, further k-points of its own for the field's response): 20 s on 16 vCPUs (AMD EPYC)."]}}